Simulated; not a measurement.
{"formula": "Ca3Mg2Sb4", "space_group": "C2/m", "property": "optical response and colour of a metal", "method": {"name": "r²SCAN+rVV10", "program": "dft", "known_error": "In our tests on 21 metals, its reflectance near 633 nm missed the measured one by 4 percentage points in the median, but by 19 to 28 in copper, TiN and AuAl₂, and in an earlier test by 38 in VN."}, "notes": ["The spectrum is that of independent particles, without local fields or spin–orbit coupling. The free electrons' damping isn't calculated, but taken as 0.1 eV. The transitions between bands are smeared by 0.1 eV, and their lifetimes, which would smooth peaks and dips, are left out.", "A reflectance is a flat surface's at normal incidence, and the colour is that of its mirror reflection in daylight. They and ε are means over polarisations. The film is free-standing and has that mean ε, and the sunlight is AM1.5G. The sphere is far smaller than the wavelength, and a value for a range is a mean over photon energy."], "caution": "Some of these results are doubtful; see the notes after them.", "values": {"unscreened_plasma_energy_of_free_electrons_eV": null, "polarisation_of_plasmon_and_onset": "none, as they are those of the mean ε", "lowest_plasmon_eV": null, "interband_onset_eV": null, "reflectance_percent": {"450 nm": 43, "550 nm": 38, "633 nm": 35, "650 nm": 35}, "permittivity_at_633_nm": {"ε1": 14, "ε2": 4.2}, "interband_ε2": {"0.5 eV": 3.2, "0.75 eV": 1.6, "1 eV": 1.5, "1.25 eV": 1.5, "1.5 eV": 2.0, "2 eV": 4.4, "3 eV": 16, "5 eV": 8.4}, "colour_CIELAB": {"L*": 68, "a*": -1, "b*": -6, "C*": 6}, "sunlight_absorbed_by_an_opaque_piece_percent": 66, "daylight_through_a_10_nm_film_percent": 41, "width_of_hyperbolic_range_eV": 0.07, "absorption_of_a_small_sphere_in_water_um2_per_um3": {"400 to 700 nm": 5.3, "700 to 1350 nm": 1.3}, "mean_interband_ε2_from_800_to_2500_nm": 1.8}, "structure": {"cell": {"a": 16.514, "b": 4.586, "c": 7.404, "beta": 112.9}, "sites": [["Ca", "2a", 0, 0, 0], ["Ca", "4i", 0.1397, 0, 0.5637], ["Mg", "4i", 0.3259, 0, 0.019], ["Sb", "4i", 0.212, 0, 0.2247], ["Sb", "4i", 0.4971, 0, 0.6913]], "relaxed_in": "r²SCAN+rVV10", "starting_structure": "a calculated one from the Alexandria database"}, "ground_state": {"method": "r²SCAN+rVV10", "program": "dft", "energy_above_hull_meV_per_atom": 50, "magnetic_order": "none"}, "notes_on_the_results": {"notes": ["In this method it is a semimetal, whose few free carriers depend on how the Fermi level is smeared. Their plasma energy comes out about 1.4 eV (1.8 along c, 1.4 along b and 0.7 perpendicular to the bc plane), which is too rough to count as a value, and the plasmon gets none either.", "Up to 8 eV, the mean ε₂ of the transitions between bands has a local peak of 19 at 3.3 eV. It is already over 1 at 0.3 eV, the lowest energy that is looked at, so no onset is given.", "At 633 nm, depending on the polarisation, the reflectance runs from 30 to 39%, a contrast of 9 points.", "Between 0.5 and 5 eV, a small sphere of it in water absorbs with its most prominent peak at 0.52 eV, where its cross-section for each volume is 7.2 μm² per μm³ and ε is −1.5 + 3.6i for the polarisation that absorbs most. By 5 eV that cross-section has risen further, to 65. The sphere's plasmon needs ε₁ near −3.5 and a small ε₂.", "From 0.37 eV to 0.44 eV the crystal is hyperbolic: ε₁ is negative for one polarisation and positive for another, and in both larger in size than ε₂. The loss matters least at 0.40 eV, where ε is −9.5 + 7.8i along b and 6.0 + 5.0i perpendicular to the bc plane. Its lower end is set by the positive ε₁, and just beyond it ε is 5.6 + 6.0i perpendicular to the bc plane. Its upper end is set by the negative ε₁, and just beyond it ε is −5.5 + 5.5i along b."]}, "run_times": {"this_property": ["r²SCAN+rVV10 single point with independent-particle optics (9 atoms, 240 k-points, 60-point k-mesh for the optics, 142 bands, k·p interpolation between the k-points): 32 s on 16 vCPUs (Intel Xeon)."]}}